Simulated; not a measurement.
{"formula": "CuP2O6", "space_group": "C2/c", "property": "Bader charges", "method": {"name": "r²SCAN+U (U = 3 eV on Cu), with Bader's analysis of the density", "program": "our DFT code", "known_error": "In our tests on over 100 crystals, our DFT code's and VASP's mean charges of an element differed by 0.01 e in the median, and by about 0.3 e at most, in perchlorates, where our DFT code's match a calculation with all the electrons."}, "notes": ["Sites are numbered by element in the order of the structure's list, and are given only where an element's atoms differ by 0.05 e or more.", "A Bader charge is not an oxidation state: in a salt it's usually smaller, and in an alloy it also counts how the atoms share the space.", "Our own script averages the atoms' charges, and gives any maximum of the density on a bond between two like atoms of a non-metal or metalloid to those atoms.", "The remaining notes are on the crystal's structure and ground state.", "A crystal with this formula and space group has been made, but this one began from another, predicted structure, and needn't have the same arrangement of atoms.", "In our tests on ten oxides and oxychlorides of divalent Cu, the gap in r²SCAN with a U missed measured ones by 0.4 eV on average, and was from 1.0 too narrow to 0.4 too wide.", "r²SCAN+U can choose the wrong magnetic order, or give one to a crystal that really has none."], "structure": {"cell": {"a": 10.629, "b": 11.348, "c": 4.659, "beta": 112.87}, "sites": [["Cu", "4e", 0, 0.2084, 0.25], ["P", "8f", 0.213, 0.4224, 0.5229], ["O", "8f", 0.1247, 0.3204, 0.5209], ["O", "8f", 0.1364, 0.0897, 0.3183], ["O", "8f", 0.168, 0.4658, 0.1719]], "relaxed_in": "r²SCAN+U (U = 3 eV on Cu)", "starting_structure": "a calculated one from the Alexandria database"}, "values": {"mean_charges_e": {"Cu": 1.37, "P": 3.89, "O": -1.52}, "charges_of_unlike_sites_e": {"O1": -1.49, "O2": -1.48, "O3": -1.6}, "mean_basin_volumes_Å3": {"Cu": 12.6, "P": 2.9, "O": 16.8}}, "ground_state": {"method": "r²SCAN+U", "program": "our DFT code", "energy_above_hull_meV_per_atom": 35, "magnetic_order": "antiferromagnetic"}, "notes_on_the_results": {"notes": ["The basins leave out 8% of the cell, where the density is under 0.001 electrons per bohr³.", "The remaining notes are on the crystal's structure and ground state.", "The crystal lies 35 meV per atom above another structure of this formula, a measured one (COD 1007060) in space group C2/c too but with its atoms arranged differently."]}, "run_times": {"this_property": ["Our DFT code, r²SCAN+U single point with Bader charges (18 atoms, 144 k-points, spin-polarised): 46 s on 16 vCPUs (AMD EPYC)."]}}